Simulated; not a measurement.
{"formula": "La3YPt4", "space_group": "P-1", "property": "relaxed structure and formation energy", "method": {"name": "r²SCAN", "program": "our DFT code", "known_error": "On alloys and other crystals with few anions or none in our tests, it missed measured formation enthalpies by 0.05 eV per atom and volumes by 1.5% on average. Its competing phases and elements may have used any of our builds. Put on one zero, their energies agreed within 0.13 meV per atom in nine of ten, but about one magnetic run in fifty ended in another state."}, "notes": ["A learned potential took the relaxation's first steps, and DFT finished it. No distortion of lower symmetry was looked for, except any that an order of spins or orbitals brings, so the crystal may be unstable against one.", "The values with spin–orbit coupling rest on a further run, with no atom moved. All the others leave it out. In our tests on six compounds, our DFT code and VASP differed by 0.01 eV per atom on average in the coupling's effect on the formation energy.", "The hull is built from a list of measured and predicted phases of these elements, in the same method. Most of those were relaxed by a learned potential and then loosely by DFT, which in a few left the potential's cell as it was.", "In our tests the cohesive energies of 22 transition metals missed by 0.4 eV per atom on average, and a compound carries its elements' errors in proportion.", "The states at the Fermi level are averaged over about 0.1 eV.", "A label such as La1 counts that element's sites, in the structure's order.", "The formation energy is relative to double hcp La, hcp Y (ferromagnetic in r²SCAN, unlike the real metal; the moments lower that metal by about 40 meV per Y atom) and fcc Pt.", "Our list of phases has no other structure of this formula, so none was compared."], "structure": {"cell": {"a": 7.385, "b": 7.386, "c": 7.877, "alpha": 74.52, "beta": 74.54, "gamma": 75.44}, "sites": [["La", "2i", 0.2366, 0.4904, 0.3158], ["La", "2i", 0.2588, 0.013, 0.6839], ["La", "2i", 0.2621, 0.0123, 0.1796], ["Y", "2i", 0.2387, 0.4897, 0.8203], ["Pt", "2i", 0.031, 0.7768, 0.0408], ["Pt", "2i", 0.0395, 0.7818, 0.5527], ["Pt", "2i", 0.4635, 0.711, 0.958], ["Pt", "2i", 0.4677, 0.7109, 0.4535]], "relaxed_in": "r²SCAN", "before_relaxation": {"source": "a guess, made by putting other elements into another crystal's structure, and relaxing or resizing it with learned potentials", "space_group": "P-1", "cell": {"a": 7.365, "b": 7.372, "c": 7.876, "alpha": 74.46, "beta": 74.48, "gamma": 75.13}, "sites": [["La", "2i", 0.237, 0.4925, 0.3153], ["La", "2i", 0.2584, 0.0142, 0.6831], ["La", "2i", 0.2614, 0.0119, 0.1802], ["Y", "2i", 0.2401, 0.4917, 0.8191], ["Pt", "2i", 0.0309, 0.7788, 0.0412], ["Pt", "2i", 0.04, 0.7835, 0.5513], ["Pt", "2i", 0.4631, 0.7112, 0.9562], ["Pt", "2i", 0.4668, 0.7101, 0.4554]]}}, "values": {"formation_energy_eV_per_atom": -1.281, "energy_above_hull_meV_per_atom": 11, "cohesive_energy_eV_per_atom": 6.11, "band_gap_eV": 0.0, "states_at_fermi_level_per_eV_per_atom": 0.68, "unenhanced_sommerfeld_coefficient_mJ_per_K2_per_mol_of_atoms": 1.6, "density_g_per_cm3": 10.91, "volume_Å3_per_atom": 24.47, "magnetic_order": "none", "formation_energy_with_spin_orbit_eV_per_atom": -1.244, "band_gap_with_spin_orbit_eV": 0.0, "states_at_fermi_level_with_spin_orbit_per_eV_per_atom": 0.69, "dimensions_of_bonding": 3, "is_polar": false, "nearest_neighbours_Å": {"Pt–Pt": 2.95, "Y–Pt": 2.95, "La–Pt": 3.0}, "neighbours": {"La1": "7 Pt at 3.02 to 3.17 Å, 4 La (1 at 3.75, 2 at 3.90 and 1 at 3.92 Å) and 4 Y at 3.76 to 3.98 Å", "La2": "7 Pt at 3.02 to 3.18 Å, 6 La at 3.75 to 3.97 Å and 2 Y at 3.76 and 3.90 Å", "La3": "7 Pt at 3.00 to 3.26 Å, 7 La at 3.75 to 3.97 Å and 1 Y at 3.89 Å", "Y": "7 Pt at 2.95 to 3.18 Å and 2 La at 3.76 Å", "Pt1": "2 Y at 2.95 and 2.96 Å, 5 La at 3.00 to 3.26 Å and 2 Pt at 3.02 and 3.12 Å", "Pt2": "1 Y at 2.98 Å, 2 Pt at 2.99 and 3.05 Å and 6 La at 3.02 to 3.22 Å", "Pt3 and Pt4": "2 Pt at 2.95 to 3.02 Å, 2 Y at 3.02 to 3.18 Å and 5 La at 3.02 to 3.17 Å"}, "shortest_distances_of_other_pairs_Å": {"Y–Y": 3.89}, "lowest_mixture_of_other_formulas": [{"formula": "LaPt", "space_group": "Cmcm", "share_of_atoms": 0.75, "formation_energy_eV_per_atom": -1.273, "structure_is_from": "the Materials Project"}, {"formula": "YPt", "space_group": "Pnma", "share_of_atoms": 0.25, "formation_energy_eV_per_atom": -1.351, "structure_is_from": "the Materials Project"}], "energy_above_that_mixture_meV_per_atom": 11}, "notes_on_the_results": {"notes": ["The relaxed crystal is itself among the listed phases, one built by analogy with a form of YPa₃Pt₄.", "No lower state came from starting with parallel or opposed spins."]}, "run_times": {"relaxation_and_ground_state": ["The learned potential PET-MAD, first guess at the structure, which DFT may not use (16 atoms): 11 s on 4 vCPUs (Intel Xeon).", "Our DFT code, r²SCAN single point, 13 runs (16 atoms): from 15 s (3×3×3 k-mesh, spin-polarised) to 55 s (80 k-points, spin-polarised, light settings) on 16 vCPUs, summing to 5.8 min.", "Our DFT code, r²SCAN relaxation (16 atoms, 120 k-points, 5 steps): 32 s on 16 vCPUs (AMD EPYC).", "Our DFT code, r²SCAN single point with band energies (16 atoms, 144 k-points, bands at 314 k-points): 45 s on 16 vCPUs (AMD EPYC).", "Our DFT code, r²SCAN single point with density of states (16 atoms, 60 k-points, 480-point k-mesh for the density of states): 30 s on 16 vCPUs (AMD EPYC).", "Our DFT code, r²SCAN+SOC single point with density of states (16 atoms, 60 k-points, 480-point k-mesh for the density of states): 2.1 min on 16 vCPUs (AMD EPYC).", "Together these used 2.6 vCPU-hours."]}}